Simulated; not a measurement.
{"film": "amorphous In–Ga–Zn oxide (In:Ga:Zn = 1:3:2)", "defect": "an oxygen vacancy", "method": "Plane-wave PAW DFT in VASP 6.6.1, with the potentials In_d, Ga_d_GW, Zn, O and H, at 450 eV, in a periodic amorphous cell of about 72 metal atoms, made self-consistent at the one k-point (¼, ¼, ¼). Each run begins with a rough one in PBEsol, which in a charged cell gives a BRMIX warning, as it starts from neutral atoms. Every run is a single point at a structure that r²SCAN relaxed in our DFT code, in a cell that a learned potential had quenched. A defect's structure is a minimum from a search about one site. It needn't be the lowest there, nor its charge the stable one. The cell has one defect for about 100 O, and a uniform background cancels any charge. Its O are matched to the perfect film's by the least movement, which also names any vacant site, and a distance from the defect is from the nearest of that site and its H. r²SCAN and LAK are meta-GGAs, and HSE06 is a screened hybrid. A hyperfine coupling, as ESR or ENDOR sees it, is between the cell's one unpaired electron and a nucleus, with the atoms at rest, scalar relativity and no spin–orbit coupling. It has an isotropic (Fermi contact) part and a dipolar one, and its principal values include both. The core's polarisation is included for O, and left out for the metals. The nuclear g-factors are 5.586 for ¹H, −0.758 for ¹⁷O, 1.231 for ¹¹⁵In, 1.344 for ⁶⁹Ga and 0.350 for ⁶⁷Zn, from PySCF's table. An atom's spin is that within its own sphere, so the atoms' spins add up to less than one, and H's small sphere holds only about 37% of a neutral H atom's. The spread is the share of the atoms over which the spin lies, by the participation ratio of their spins' sizes. The pattern's standard deviation is that in field of all the ESR lines together, resolved splittings included, from the couplings of all the cell's In, Ga and H, taken as those isotopes, over all directions, at a g of 2 and in a much greater field. It isn't one line's width, and where one nucleus gives most of it, ESR may see separate lines. In, Ga and Zn count as bonded to O within 2.65, 2.35 and 2.5 Å, and to H within 2.45, 2.2 and 2.25, and H to O within 1.3.", "film's_making": "The film is modelled by 8 cubic, periodic and stoichiometric cells of 168 atoms, with no surface and no hydrogen of their own. A learned potential cooled each from a melt, at 10 K/ps from 1,900 to 700 K, at no pressure. r²SCAN relaxed the cells to zero pressure, though a cube keeps a shear stress of about 1 GPa, and aged them: it put a vacancy (neutral, and +2) or a proton at each O, or a hydride beside each metal atom, relaxed, undid that and relaxed again, and kept any form that was over 0.04 eV lower with no O–O or metal–metal bond. A wider search can still find lower ones. A sputtered or ALD film isn't made so, and its structure may differ.", "known_errors": "Such a form is almost never the stable one, and many sites have none. Of about 2,100, 99% lay over the mean of the two neighbouring charges in HSE06, and a neutral H atom by 1.7 to 3.2 eV. In eight small radicals in r²SCAN, each element's largest principal values were on average within 3% of those of PySCF with all electrons. In another, whose spin lies in a p orbital of O, r²SCAN's isotropic part there was 50% too large, and HSE06's 4%. At a Zn with spin in its d shell, the core's term that is left out can exceed the isotropic coupling. In six defects' cells in r²SCAN, four k-points moved the largest isotropic coupling by at most 3%, though in three the gap closed, so a larger cell, which wasn't tried, might not hold the electron so. LAK's and HSE06's values are at r²SCAN's structure, and would differ at their own. No second code has repeated a film.", "lab_check": "Against the largest principal values at ten nuclei, of interstitial Zn in ZnSe, H in CaF₂, muonium in MgO and the radicals ZnH, GaO and InO, HSE06's median miss was 5%, with eight within 30%, which passes our bars of 15% and three quarters. r²SCAN's was 5%, and LAK's 6%. But the only Ga and In among them, in GaO and InO, were 46 and 68% too small in HSE06, 30 and 44% in r²SCAN, and 10 and 12% in LAK. We found no measured coupling of a vacancy, or in a film.", "series": "Hyperfine couplings: oxygen vacancies in amorphous In–Ga–Zn oxide (In:Ga:Zn = 1:3:2)", "cell": {"name": "cell 1, site 87", "atoms_with_no_defect": "In12 Ga36 Zn24 O96", "side_Å": 12.82, "film's_density_g/cm³": 5.48}, "charge": "+1", "metals_about_the_vacant_site_in_the_perfect_film": "In2GaZn", "atoms_within_4_Å_of_the_defect_or_described_below,_by_their_numbers_in_this_cell,_xyz_in_Å": "the vacant site: 0.00 0.00 0.00; In 8: 1.39 -1.14 0.97; In 9: 1.00 1.50 -0.96; Ga 16: -0.89 -1.72 -1.00; O 117: -2.27 -0.66 -0.33; O 166: -0.36 0.71 2.34; O 134: -0.32 -2.38 0.68; Zn 60: -2.09 0.12 1.45; O 139: 0.87 -1.78 -1.71; O 153: -0.82 2.28 -1.48; O 106: 2.83 0.51 0.45; O 148: -1.06 -0.29 -2.90; O 123: 1.62 0.87 -2.92; O 116: 1.27 -1.48 3.04; Zn 48: 0.85 -0.78 -3.43; Ga 29: -1.68 1.46 -2.87; Ga 37: -0.43 -0.85 3.61; Ga 22: -0.08 2.53 2.78; O 118: -2.13 -1.33 2.89; O 140: 2.90 -2.47 0.61; O 147: 0.78 3.54 1.42; O 156: -1.79 -2.77 -2.23; Ga 18: 4.07 0.83 1.81; Ga 36: 2.52 1.80 -4.23", "electrons": "one more than O²⁻, OH⁻, H⁻ and H₂ need", "spin's_spread": {"r²SCAN": 0.047, "LAK": 0.045, "HSE06": 0.04}, "atom_with_the_most_spin_in_its_sphere": {"r²SCAN": "In 9", "LAK": "In 9", "HSE06": "In 9"}, "nuclei,_which_are_any_H_and_the_atoms_with_the_most_spin_or_contact_density": [{"nucleus": "¹¹⁵In of atom 9", "neighbours": "O at 2.04, 2.13, 2.15 and 2.52 Å; nearest metal Ga at 2.92 Å", "from_the_defect_Å": 2.04, "in_the_perfect_film": "O at 2.04, 2.06, 2.11, 2.14 and 2.61 Å; nearest metal Ga at 2.94 Å", "moved_from_there_Å": 0.09, "spin_in_s,_p_and_d": {"r²SCAN": "0.124 0.072 0.004", "LAK": "0.131 0.080 0.002", "HSE06": "0.141 0.072 0.006"}, "isotropic_coupling_MHz": {"r²SCAN": 3877, "LAK": 3895, "HSE06": 4021}, "principal_values_MHz": {"r²SCAN": [3802, 3807, 4022], "LAK": [3814, 3819, 4053], "HSE06": [3941, 3946, 4176]}}, {"nucleus": "¹⁷O of atom 106", "neighbours_(and_how_many_O_each_metal_has)": "Ga at 1.86 Å (4 O), Ga at 2.14 Å (5 O), In at 2.25 Å (4 O), In at 2.52 Å (4 O)", "from_the_defect_Å": 2.91, "in_the_perfect_film": "Ga at 1.84 Å (4 O), Ga at 2.03 Å (5 O), In at 2.40 Å (5 O), In at 2.61 Å (5 O)", "moved_from_there_Å": 0.03, "spin_in_s,_p_and_d": {"r²SCAN": "0.017 0.063 0.000", "LAK": "0.016 0.068 0.000", "HSE06": "0.018 0.062 0.000"}, "isotropic_coupling_MHz": {"r²SCAN": -153, "LAK": -153, "HSE06": -163}, "principal_values_MHz": {"r²SCAN": [-140, -141, -178], "LAK": [-141, -142, -177], "HSE06": [-149, -151, -190]}}, {"nucleus": "¹¹⁵In of atom 8", "neighbours": "O at 2.04, 2.10, 2.13 and 2.25 Å; nearest metal Ga at 3.07 Å", "from_the_defect_Å": 2.04, "in_the_perfect_film": "O at 2.03, 2.08, 2.10, 2.19 and 2.40 Å; nearest metal Ga at 2.93 Å", "moved_from_there_Å": 0.14, "spin_in_s,_p_and_d": {"r²SCAN": "0.034 0.025 0.005", "LAK": "0.033 0.027 0.005", "HSE06": "0.038 0.026 0.006"}, "isotropic_coupling_MHz": {"r²SCAN": 1023, "LAK": 916, "HSE06": 1064}, "principal_values_MHz": {"r²SCAN": [993, 995, 1082], "LAK": [883, 886, 978], "HSE06": [1031, 1033, 1127]}}, {"nucleus": "¹⁷O of atom 153", "neighbours_(and_how_many_O_each_metal_has)": "Ga at 1.83 Å (4 O), Zn at 1.96 Å (5 O), In at 2.04 Å (4 O)", "from_the_defect_Å": 2.84, "in_the_perfect_film": "Ga at 1.81 Å (4 O), Zn at 1.94 Å (5 O), In at 2.04 Å (5 O)", "moved_from_there_Å": 0.1, "spin_in_s,_p_and_d": {"r²SCAN": "0.006 0.056 0.000", "LAK": "0.007 0.060 0.000", "HSE06": "0.007 0.054 0.000"}, "isotropic_coupling_MHz": {"r²SCAN": -56.6, "LAK": -59.3, "HSE06": -57.0}, "principal_values_MHz": {"r²SCAN": [-45.6, -45.7, -78.7], "LAK": [-48.3, -48.7, -81.0], "HSE06": [-46.0, -46.1, -78.8]}}, {"nucleus": "⁶⁹Ga of atom 18", "neighbours": "O at 1.82, 1.85, 1.86 and 1.92 Å; nearest metal In at 3.01 Å", "from_the_defect_Å": 4.53, "in_the_perfect_film": "O at 1.82, 1.84, 1.86 and 1.92 Å; nearest metal Ga at 3.02 Å", "moved_from_there_Å": 0.04, "spin_in_s,_p_and_d": {"r²SCAN": "0.008 0.008 0.001", "LAK": "0.008 0.008 0.001", "HSE06": "0.008 0.009 0.001"}, "isotropic_coupling_MHz": {"r²SCAN": 155, "LAK": 147, "HSE06": 144}, "principal_values_MHz": {"r²SCAN": [149, 149, 167], "LAK": [140, 141, 160], "HSE06": [137, 138, 156]}}, {"nucleus": "⁶⁹Ga of atom 36", "neighbours": "O at 1.85, 1.87, 1.92, 2.01 and 2.07 Å; nearest metal Ga at 2.80 Å", "from_the_defect_Å": 5.24, "in_the_perfect_film": "O at 1.85, 1.87, 1.93, 2.01 and 2.07 Å; nearest metal Ga at 2.82 Å", "moved_from_there_Å": 0.05, "spin_in_s,_p_and_d": {"r²SCAN": "0.003 0.002 0.001", "LAK": "0.002 0.002 0.001", "HSE06": "0.002 0.002 0.001"}, "isotropic_coupling_MHz": {"r²SCAN": 49.9, "LAK": 45.5, "HSE06": 45.1}, "principal_values_MHz": {"r²SCAN": [48.1, 48.5, 53.1], "LAK": [43.6, 43.9, 48.9], "HSE06": [43.4, 43.7, 48.3]}}], "ESR_pattern's_standard_deviation_mT": {"whole": {"r²SCAN": 411.6, "LAK": 410.8, "HSE06": 427.0}, "without_the_nucleus_that_adds_most": {"r²SCAN": 105.4, "LAK": 94.3, "HSE06": 109.4}}, "run_times": ["r²SCAN single point with spin, and hyperfine couplings, in VASP (167 atoms): 2,400 s on 16 vCPUs (Intel Xeon).", "LAK single point with spin, and hyperfine couplings, in VASP (167 atoms): 1,467 s on 16 vCPUs (Intel Xeon).", "HSE06 single point with spin, and hyperfine couplings, in VASP (167 atoms): 2,338 s on 32 vCPUs (Intel Xeon)."]}